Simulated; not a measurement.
{"material": "HfO2 with Y on 6.25% of the cation sites, compensating vacancies on 1.56% of the O sites and uncompensated vacancies on 1.56% of the O sites, stress-free", "series": ["HfO2 with 2 Y on cation sites, 1 anion vacancy and n uncompensated anion vacancies, in a cell of 32 formula units, stress-free: the number n changes", "Fluorite oxides with 2 Y on cation sites, 1 anion vacancy and 1 uncompensated anion vacancy, in a cell of 32 formula units, stress-free: the host changes", "HfO2 with 2 X on cation sites, 1 anion vacancy and 1 uncompensated anion vacancy, in a cell of 32 formula units, stress-free: the element X changes"], "method": "Plane-wave PAW DFT in our DFT code, with static nuclei, in a neutral periodic cell of 32 formula units, Hf30Y2O62. Structures were searched with the learned potential PET-MAD, which also proposed the steps, and relaxed on r²SCAN+rVV10's forces at the k-point (¼, ¼, ¼). Values in r²SCAN, PBEsol and LDA are each relaxed again in that functional, on its own lattice, and HSE06's are single points on the r²SCAN+rVV10 structures. Energies, gaps and charges are taken on four k-points that include Γ, after a search for lower electronic states, which also tries spin in the main method, and in the others if the gap is narrow. A gap is between the last filled and the first empty level there, a defect's included. The smooth cutoff is centred at 570 eV, or 510 eV in HSE06. The cell's edges are free and its angles held, but for the monoclinic phase's own. The polar phase's long axis is a, its polar and spacer layers alternate along b, and its polar axis is c. Space groups are those of the pure oxides. Each phase was tested for a plateau by relaxing its atoms further, towards 0.001 eV/Å, and then its cell if they moved, and any fall of over 0.5 meV per formula unit was kept. The cations are in one fixed quasi-random arrangement. Coordinations are Hoppe's effective ones, with their weighted bond lengths. PET-MAD tried each compensating vacancy or guest anion on each site in turn, separately in each stress-free phase. Uncompensated vacancies were put in one at a time, and r²SCAN+rVV10 tried each on every distinct site of each stress-free phase. The search for the tetragonal phase leans against forms in which Hf and Zr lose their eighth bond, and of two searches for a sevenfold phase, one that keeps it whole is preferred to one that half collapses. Two cells' levels are lined up by the mean electrostatic potential at their O atoms. There is no vibrational, surface or interface energy.", "known_errors": ["The checks against measurements give mean differences, for r²SCAN+rVV10 unless another method is named. Our marks were set beforehand. A value's is in brackets, and changes between compositions or stresses have to be within 50% of their size, with 80% going the right way.", "The polar phase's lattice constants, against measured ones of HfO2 with Ce, Y or Zr and of ZrO2: 0.6% off on 16 values (mark 1%). This met our marks.", "The HSE06 gap, against a film of Hf0.5Zr0.5O2: 6% too high on 1 value (mark 10%). This met our marks.", "The tetragonal phase's energy over the monoclinic's at 0 K, against the heats of that change in hot HfO2 and ZrO2: 28% too high on 2 values (mark 30%); the change is 98% off. This missed our marks.", "Whether the dopants with which one lab found a high remanent polarisation (Y, La, Sr, Ba, Nd, Sm and Er) favour polar over monoclinic HfO2, at 6.25%, more than those with a low one (Al, Ga, In, Mg, Co and Ni): 42 of 42 pairs go the right way. This met our marks. The order within either group wasn't tested.", "Which way HfO2's phases move with more Y, Sr, Ba, Mg or Ce, against experiment: 5 of 6 go the right way. This met our marks. The wrong one is Mg's.", "Other dopants weren't checked, nor the effects of vacancies or strain.", "VASP's r²SCAN+rVV10 differs by 6% on 23 energies (of 36 meV per formula unit on average).", "In undoped crystals, on 33 energies (of 47 meV per formula unit on average), the differences from the RPA are 6% for r²SCAN+rVV10, 33% for r²SCAN, 13% for PBEsol, 35% for LDA and 50% for HSE06.", "A doped cell's stress-free phases are searched twice, the second time harder. So a lower form may remain.", "Another quasi-random arrangement of the dopants changed 84 energies between phases by 24% on average, and 28 meV per formula unit at most."], "doubts": ["Some of these results are doubtful; see the notes after them."], "energy_over_the_polar_phase_meV_per_formula_unit": {"monoclinic (P2₁/c)": {"r²SCAN+rVV10": -28.0, "r²SCAN": -44.6, "PBEsol": -44.7, "LDA": -33.4, "HSE06": -53.2, "methods_agree_on_the_sign": "yes"}, "antipolar orthorhombic (Pbca)": {"r²SCAN+rVV10": -9.7, "r²SCAN": -7.5, "PBEsol": -6.4, "LDA": -5.8, "HSE06": -4.4, "methods_agree_on_the_sign": "yes"}, "tetragonal (P4₂/nmc)": {"r²SCAN+rVV10": 28.7, "r²SCAN": 30.2, "PBEsol": 26.2, "LDA": 19.5, "HSE06": 26.7, "methods_agree_on_the_sign": "yes"}, "non-polar orthorhombic (Pbcn)": {"r²SCAN+rVV10": 89.1, "r²SCAN": 48.4, "PBEsol": 85.7, "HSE06": 29.1, "methods_agree_on_the_sign": "yes among these, but there is no value in LDA"}}, "lowest_of_these": {"r²SCAN+rVV10": "monoclinic", "r²SCAN": "monoclinic", "PBEsol": "monoclinic", "LDA": "monoclinic", "HSE06": "monoclinic"}, "changes": {"from": "HfO2 with Y on 6.25% of the cation sites and compensating vacancies on 1.56% of the O sites, stress-free", "the monoclinic (P2₁/c) phase's energy over the polar phase's, in meV per formula unit": {"r²SCAN+rVV10": 5.4, "r²SCAN": 5.4, "PBEsol": 4.9, "LDA": 4.7, "HSE06": 5.7, "methods_agree_on_the_sign": "yes"}, "the antipolar orthorhombic (Pbca) phase's energy over the polar phase's, in meV per formula unit": {"r²SCAN+rVV10": 4.7, "r²SCAN": 4.3, "PBEsol": 3.8, "LDA": 4.1, "HSE06": 4.4, "methods_agree_on_the_sign": "yes"}, "the tetragonal (P4₂/nmc) phase's energy over the polar phase's, in meV per formula unit": {"r²SCAN+rVV10": -12.1, "r²SCAN": -11.9, "PBEsol": -11.3, "LDA": -6.1, "HSE06": -12.5, "methods_agree_on_the_sign": "yes", "note": "The other case's record lists a doubt on this."}, "the non-polar orthorhombic (Pbcn) phase's energy over the polar phase's, in meV per formula unit": {"r²SCAN+rVV10": -0.3, "r²SCAN": -0.2, "PBEsol": 0.5, "HSE06": -0.8, "methods_agree_on_the_sign": "too close to tell among these, but there is no value in LDA", "note": "The other case's record lists a doubt on this."}, "the polar phase's gap, in eV": {"r²SCAN+rVV10": -2.2, "r²SCAN": -2.23, "PBEsol": -2.05, "LDA": -2.1, "HSE06": -2.71, "methods_agree_on_the_sign": "yes"}, "the polar phase's last filled and first empty levels, in eV": {"HSE06": [2.67, -0.04]}}, "phases": {"polar orthorhombic (Pca2₁)": {"search": "The last vacancy had 63 distinct sites, and r²SCAN+rVV10 refined 6.", "r²SCAN+rVV10": {"a_b_c_A": [5.241, 5.029, 5.066], "volume_per_cation_site_A3": 33.38, "by_element": {"Y": {"coordination": 6.3, "bond_A": 2.251, "bader_charge_e": 2.23}, "Hf": {"coordination": 6.6, "bond_A": 2.128, "bader_charge_e": 2.69}, "O": {"coordination": 3.4, "bond_A": 2.132, "bader_charge_e": -1.37}}, "mean_anion_shifts_from_fluorite_A": {"tetragonal_along_a": 0.347, "polar_along_c": 0.276, "antipolar_along_c": 0.279}, "rms_shift_from_the_pure_phase_A": 0.09}, "r²SCAN": {"a_b_c_A": [5.256, 5.042, 5.081]}, "PBEsol": {"a_b_c_A": [5.237, 5.029, 5.064]}, "LDA": {"a_b_c_A": [5.19, 4.988, 5.019]}, "gap_eV": {"r²SCAN+rVV10": 1.63, "r²SCAN": 1.68, "PBEsol": 1.37, "LDA": 1.28, "HSE06": 2.23}, "lowest_sites_found": [{"what": "anion vacancy", "bonded_sites": ["Hf", "Hf", "Y"], "nearest_dopant_A": 2.0, "nearest_vacancy_A": 4.2}, {"what": "anion vacancy", "bonded_sites": ["Hf", "Hf", "Hf", "Hf"], "nearest_dopant_A": 5.6, "nearest_vacancy_A": 4.2}]}, "monoclinic (P2₁/c)": {"search": "The last vacancy had 63 distinct sites, and r²SCAN+rVV10 refined 6.", "r²SCAN+rVV10": {"a_b_c_A": [5.27, 5.107, 5.196], "angles_deg": [90.0, 90.0, 99.1], "volume_per_cation_site_A3": 34.53, "by_element": {"Y": {"coordination": 6.3, "bond_A": 2.234, "bader_charge_e": 2.22}, "Hf": {"coordination": 6.5, "bond_A": 2.123, "bader_charge_e": 2.68}, "O": {"coordination": 3.4, "bond_A": 2.129, "bader_charge_e": -1.37}}}, "r²SCAN": {"a_b_c_A": [5.304, 5.131, 5.195], "angles_deg": [90.0, 90.0, 99.3]}, "PBEsol": {"a_b_c_A": [5.28, 5.113, 5.189], "angles_deg": [90.0, 90.0, 99.4]}, "LDA": {"a_b_c_A": [5.224, 5.064, 5.154], "angles_deg": [90.0, 90.0, 99.3]}, "gap_eV": {"r²SCAN+rVV10": 1.84, "r²SCAN": 1.89, "PBEsol": 1.57, "LDA": 1.49, "HSE06": 2.38}, "last_filled_and_first_empty_levels'_shifts_from_the_polar_phase_eV": {"HSE06": [-0.19, -0.05]}, "lowest_sites_found": [{"what": "anion vacancy", "bonded_sites": ["Hf", "Hf", "Y"], "nearest_dopant_A": 2.1, "nearest_vacancy_A": 4.2}, {"what": "anion vacancy", "bonded_sites": ["Hf", "Hf", "Hf", "Hf"], "nearest_dopant_A": 5.9, "nearest_vacancy_A": 4.2}]}, "antipolar orthorhombic (Pbca)": {"search": "The last vacancy had 63 distinct sites, and r²SCAN+rVV10 refined 6.", "r²SCAN+rVV10": {"a_b_c_A": [5.234, 5.022, 5.059], "volume_per_cation_site_A3": 33.24, "by_element": {"Y": {"coordination": 6.9, "bond_A": 2.283, "bader_charge_e": 2.25}, "Hf": {"coordination": 6.5, "bond_A": 2.125, "bader_charge_e": 2.68}, "O": {"coordination": 3.4, "bond_A": 2.13, "bader_charge_e": -1.37}}}, "r²SCAN": {"a_b_c_A": [5.245, 5.037, 5.076]}, "PBEsol": {"a_b_c_A": [5.231, 5.02, 5.057]}, "LDA": {"a_b_c_A": [5.19, 4.978, 5.011]}, "gap_eV": {"r²SCAN+rVV10": 1.68, "r²SCAN": 1.73, "PBEsol": 1.36, "LDA": 1.26, "HSE06": 2.29}, "last_filled_and_first_empty_levels'_shifts_from_the_polar_phase_eV": {"HSE06": [0.4, 0.46]}, "lowest_sites_found": [{"what": "anion vacancy", "bonded_sites": ["Hf", "Hf", "Hf", "Hf"], "nearest_dopant_A": 4.2, "nearest_vacancy_A": 5.6}, {"what": "anion vacancy", "bonded_sites": ["Hf", "Hf", "Hf", "Hf"], "nearest_dopant_A": 4.1, "nearest_vacancy_A": 5.6}]}, "tetragonal (P4₂/nmc)": {"search": "The last vacancy had 63 distinct sites, and r²SCAN+rVV10 refined 6.", "r²SCAN+rVV10": {"a_b_c_A": [5.16, 5.077, 5.074], "volume_per_cation_site_A3": 33.24, "by_element": {"Y": {"coordination": 7.6, "bond_A": 2.317, "bader_charge_e": 2.26}, "Hf": {"coordination": 6.5, "bond_A": 2.13, "bader_charge_e": 2.69}, "O": {"coordination": 3.4, "bond_A": 2.14, "bader_charge_e": -1.38}}, "rms_shift_from_the_pure_phase_A": 0.26, "share_of_Hf_and_Zr_with_eight_bonds_of_those_that_vacancies_allow": 0.4}, "r²SCAN": {"a_b_c_A": [5.181, 5.088, 5.087]}, "PBEsol": {"a_b_c_A": [5.152, 5.075, 5.072]}, "LDA": {"a_b_c_A": [5.097, 5.034, 5.03]}, "gap_eV": {"r²SCAN+rVV10": 1.62, "r²SCAN": 1.65, "PBEsol": 1.3, "LDA": 1.23, "HSE06": 2.27}, "last_filled_and_first_empty_levels'_shifts_from_the_polar_phase_eV": {"HSE06": [0.46, 0.5]}, "lowest_sites_found": [{"what": "anion vacancy", "bonded_sites": ["Hf", "Hf", "Hf", "Hf"], "nearest_dopant_A": 4.0, "nearest_vacancy_A": 3.6}, {"what": "anion vacancy", "bonded_sites": ["Hf", "Hf", "Hf", "Hf"], "nearest_dopant_A": 4.1, "nearest_vacancy_A": 3.6}]}, "non-polar orthorhombic (Pbcn)": {"search": "The last vacancy had 63 distinct sites, and r²SCAN+rVV10 refined 6.", "r²SCAN+rVV10": {"a_b_c_A": [5.679, 4.941, 5.201], "volume_per_cation_site_A3": 36.49, "by_element": {"Y": {"coordination": 5.4, "bond_A": 2.232, "bader_charge_e": 2.24}, "Hf": {"coordination": 5.7, "bond_A": 2.076, "bader_charge_e": 2.69}, "O": {"coordination": 2.9, "bond_A": 2.082, "bader_charge_e": -1.37}}}, "r²SCAN": {"a_b_c_A": [5.729, 4.935, 5.229]}, "PBEsol": {"a_b_c_A": [5.691, 4.939, 5.201]}, "gap_eV": {"r²SCAN+rVV10": 1.73, "r²SCAN": 1.62, "PBEsol": 1.41, "HSE06": 2.06}, "last_filled_and_first_empty_levels'_shifts_from_the_polar_phase_eV": {"HSE06": [-0.25, -0.42]}, "lowest_sites_found": [{"what": "anion vacancy", "bonded_sites": ["Hf", "Hf", "Hf"], "nearest_dopant_A": 5.0, "nearest_vacancy_A": 4.0}, {"what": "anion vacancy", "bonded_sites": ["Hf", "Hf", "Y"], "nearest_dopant_A": 2.0, "nearest_vacancy_A": 4.0}]}}, "r²SCAN+rVV10_structure_of_the_polar_phase": {"cell_A": [[10.482, 0.0, 0.0], [0.0, 10.058, 0.0], [0.0, 0.0, 10.132]], "fractional_positions": {"Y": "0.0125 0.0049 0.0026; 0.2346 0.5123 0.2553", "Hf": "0.0154 0.0093 0.4989; 0.9816 0.2448 0.2503; 0.9816 0.2415 0.7504; 0.0160 0.5093 0.0003; 0.0158 0.5100 0.5026; 0.9838 0.7414 0.2494; 0.9826 0.7394 0.7494; 0.2343 0.0123 0.2532; 0.2320 0.0052 0.7459; 0.2616 0.2313 0.9833; 0.2642 0.2403 0.5034; 0.2335 0.5091 0.7506; 0.2661 0.7418 0.9984; 0.2664 0.7438 0.5018; 0.5163 0.0088 0.0027; 0.5159 0.0070 0.5001; 0.5041 0.2334 0.2650; 0.4845 0.2413 0.7503; 0.5150 0.5089 0.9972; 0.5134 0.5126 0.4970; 0.4837 0.7436 0.2482; 0.4841 0.7420 0.7503; 0.7376 0.0077 0.2500; 0.7331 0.0086 0.7498; 0.7665 0.2432 0.0004; 0.7677 0.2434 0.5020; 0.7312 0.5111 0.2474; 0.7319 0.5092 0.7482; 0.7669 0.7392 0.9960; 0.7660 0.7434 0.4994", "O": "0.1436 0.1543 0.1285; 0.1160 0.1483 0.3754; 0.1305 0.1445 0.6231; 0.1227 0.1496 0.8671; 0.0665 0.4068 0.1767; 0.1781 0.4080 0.4447; 0.0632 0.4131 0.6875; 0.1887 0.4122 0.9399; 0.1265 0.6559 0.1215; 0.1151 0.6492 0.3787; 0.1340 0.6446 0.6256; 0.1168 0.6409 0.8729; 0.0698 0.9143 0.2006; 0.1887 0.9175 0.4378; 0.0650 0.9089 0.6782; 0.1894 0.9056 0.9213; 0.3866 0.1352 0.1268; 0.3741 0.1085 0.3752; 0.3836 0.1068 0.6246; 0.3687 0.0983 0.8729; 0.4201 0.3497 0.4124; 0.3148 0.3371 0.6832; 0.4290 0.3404 0.9294; 0.3858 0.6093 0.1221; 0.3726 0.6155 0.3799; 0.3822 0.6033 0.6262; 0.3669 0.6065 0.8738; 0.3205 0.8494 0.1748; 0.4337 0.8434 0.4280; 0.3190 0.8390 0.6791; 0.4383 0.8392 0.9311; 0.6381 0.1452 0.1318; 0.6331 0.1449 0.6207; 0.6135 0.1451 0.8772; 0.5553 0.4088 0.1758; 0.6710 0.3986 0.4184; 0.5647 0.4077 0.6736; 0.6803 0.4089 0.9263; 0.6323 0.6448 0.1239; 0.6177 0.6459 0.3743; 0.6313 0.6440 0.6223; 0.6178 0.6449 0.8727; 0.5668 0.9138 0.1818; 0.6838 0.9153 0.4307; 0.5664 0.9105 0.6814; 0.6836 0.9129 0.9325; 0.8800 0.1139 0.1311; 0.8618 0.1086 0.3776; 0.8832 0.1049 0.6248; 0.8599 0.1120 0.8710; 0.8139 0.3457 0.1786; 0.9299 0.3437 0.4296; 0.8156 0.3418 0.6780; 0.9347 0.3383 0.9319; 0.8808 0.6049 0.1235; 0.8641 0.6053 0.3737; 0.8805 0.6064 0.6234; 0.8656 0.5973 0.8726; 0.8194 0.8421 0.1747; 0.9316 0.8408 0.4310; 0.8143 0.8398 0.6793; 0.9293 0.8274 0.9234"}}, "notes_on_the_results": {"doubts": ["The cell that is listed as tetragonal is so only on average. It has distorted with the cell's own period, and only 40% of the Hf and Zr that could have eight bonds keep them. An undistorted tetragonal phase would lie higher.", "In LDA, the Pbcn phase relaxed to a structure nearer to the polar phase. It ended 0.09 Å rms from the pure polar phase, with 0 atoms over 0.7 Å from its sites, and 6% of the way to another variant of it.", "In the Pbcn phase our DFT code warned of no_initial_moments."]}, "run_times": ["one phase's search with PET-MAD, and its r²SCAN+rVV10 relaxations in our DFT code, 5 runs (95 atoms): 661 to 1,658 s each on 4 vCPUs (AMD EPYC).", "one phase's search with PET-MAD, and its r²SCAN+rVV10 relaxations in our DFT code, 5 runs (95 atoms): 1,033 to 1,772 s each on 8 vCPUs (AMD EPYC).", "r²SCAN+rVV10 single points in our DFT code with a vacancy on each distinct site, and relaxations with steps from PET-MAD, 5 runs (94 atoms): 1,938 to 2,949 s each on 8 vCPUs (AMD EPYC, Intel Xeon).", "tighter r²SCAN+rVV10 relaxations of the phases in our DFT code, 5 runs (94 atoms): 64 to 1,256 s each on 8 vCPUs (AMD EPYC, Intel Xeon).", "r²SCAN+rVV10 single points in our DFT code, with a search for lower electronic states and Bader charges (94 atoms): 2,225 s on 16 vCPUs (Intel Xeon).", "the phases, bands and saddle relaxed again in r²SCAN, in our DFT code, with steps from PET-MAD (94 atoms): 7,433 s on 8 vCPUs (Intel Xeon).", "tighter r²SCAN relaxations of the phases in our DFT code (94 atoms): 497 s on 8 vCPUs (Intel Xeon).", "r²SCAN single points in our DFT code, with a search for lower electronic states (94 atoms): 890 s on 8 vCPUs (Intel Xeon).", "the phases, bands and saddle relaxed again in PBEsol, in our DFT code, with steps from PET-MAD (94 atoms): 1,533 s on 8 vCPUs (AMD EPYC).", "tighter PBEsol relaxations of the phases in our DFT code (94 atoms): 556 s on 8 vCPUs (Intel Xeon).", "PBEsol single points in our DFT code, with a search for lower electronic states (94 atoms): 299 s on 8 vCPUs (Intel Xeon).", "the phases, bands and saddle relaxed again in LDA, in our DFT code, with steps from PET-MAD (94 atoms): 4,487 s on 8 vCPUs (Intel Xeon).", "tighter LDA relaxations of the phases in our DFT code (94 atoms): 371 s on 8 vCPUs (Intel Xeon).", "LDA single points in our DFT code, with a search for lower electronic states (94 atoms): 1,125 s on 8 vCPUs (Intel Xeon).", "HSE06 single points in our DFT code, with a search for lower electronic states (94 atoms): 196 s on one H100."]}